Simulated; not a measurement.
{"formula": "Ra3HfSn2O9", "space_group": "P-3m1", "property": "refractive index and optical absorption", "method": {"name": "r²SCAN by independent particles, moved to HSE06's gap, without excitons, local fields, phonons or spin–orbit coupling", "program": "dft", "known_error": "In our tests on 54 crystals with direct gaps over 1.2 eV, it missed the refractive index measured below the gap by 3% on average, while Abbe numbers were about a quarter too high, and absorption near the edge was often only half the measured."}, "notes": ["The onsets share the error of HSE06's gap. In our tests on 31 oxides and halides of Zn, Cd, Ga, In, Ge, Sn or Sb, HSE06's gap was nearly always narrower than the measured one, by 0.55 eV on average.", "The remaining notes are on the crystal's structure and ground state.", "Nearly all the compounds of Ra from which the hull is built are copies of like elements' compounds, so a missing competing phase is likelier than usual.", "The gap in r²SCAN is typically 20 to 30% too narrow, by our tests."], "caution": "Some of these results are doubtful; see the notes after them.", "structure": {"cell": {"a": 5.928, "c": 7.261}, "sites": [["Ra", "1a", 0, 0, 0], ["Ra", "2d", "1/3", "2/3", 0.3304], ["Hf", "1b", 0, 0, 0.5], ["Sn", "2d", "1/3", "2/3", 0.8325], ["O", "3e", 0.5, 0, 0], ["O", "6i", 0.1669, 0.8331, 0.6669]], "relaxed_in": "r²SCAN", "starting_structure": "a guess, made by putting other elements into another crystal's structure, with its cell estimated from like compounds, by learned potentials and a fit to DFT's volumes"}, "values": {"refractive_index_at_long_wavelengths": 2.02, "electronic_permittivity": 4.09, "refractive_index_at_589_nm": 2.06, "birefringence_at_long_wavelengths": 0.001, "birefringence_at_589_nm": 0.002, "abbe_number": 37, "onset_of_direct_absorption_at_1_per_μm_eV": 4.07, "onset_above_band_gap_eV": 0.17, "onset_of_direct_absorption_at_10_per_μm_eV": 5.05, "direct_absorption_at_589_nm_per_μm": 0, "efficiency_of_an_ideal_solar_cell_0.5_μm_thick_by_direct_absorption_percent": 0.0}, "ground_state": {"method": "r²SCAN", "program": "dft", "energy_above_hull_meV_per_atom": 0, "magnetic_order": "none"}, "notes_on_the_results": {"notes": ["Every transition is moved up by 0.92 eV, which makes the least direct gap 4.04 eV, as in HSE06. The band gap in HSE06 is 3.90 eV, and without phonons nothing is absorbed between the two.", "The transition across r²SCAN's least direct gap, at Γ, is allowed: its Kane energy 2|p|²/m is 5.72 eV, as a mean over polarisations (5.6 across c and 5.9 along c). That is summed over the 3 transitions within about 0.03 eV of the lowest.", "The polarisations' onsets lie close together: their spread, from where one reaches 1 per μm to where all do, is 0.02 eV.", "Up to 11 eV, the mean ε₂, smoothed by 0.1 eV, has peaks of 5.6 at 7.9 eV, 4.3 at 8.5 eV and 5.3 at 9.8 eV.", "Spin–orbit coupling, which is left out, narrows the least direct gap by 0.19 eV, and may move the onsets by as much."]}, "run_times": {"this_property": ["HSE06 single point with band energies (15 atoms, 4×4×4 k-mesh, bands at 1 k-point): 21 s on 32 vCPUs (Intel Xeon).", "r²SCAN single point with independent-particle optics, 2 runs (15 atoms, 100 k-points): 31 s (1 k-point for the optics, 45 empty bands) and 21 min (67 empty bands, k·p interpolation between the k-points) on 4 vCPUs (Intel Xeon).", "Together these used 98 vCPU-minutes."]}}